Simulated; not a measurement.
{"formula": "CrMn2FeN", "space_group": "P4/mmm", "property": "relaxed structure and formation energy", "method": {"name": "r²SCAN", "program": "dft", "known_error": "On magnetic metals in our tests, it missed measured formation enthalpies by 0.08 eV per atom and volumes by 2% on average. Its competing phases and elements may have used any of our builds. Put on one zero, their energies agreed within 0.13 meV per atom in nine of ten, but about one magnetic run in fifty ended in another state."}, "notes": ["A learned potential took the relaxation's first steps, and DFT finished it. No distortion of lower symmetry was looked for, except any that an order of spins or orbitals brings, so the crystal may be unstable against one.", "The hull is built from a list of measured and predicted phases of these elements, in the same method. Most of those were relaxed by a learned potential and then loosely by DFT, which in a few left the potential's cell as it was.", "In our tests the cohesive energies of 22 transition metals missed by 0.4 eV per atom on average, and a compound carries its elements' errors in proportion.", "The states at the Fermi level are averaged over about 0.1 eV.", "Our list of phases has no other structure of this formula, so none was compared.", "r²SCAN can give a metal moments that are too large, or that the real one lacks, and can choose the wrong order.", "r²SCAN puts the magnetic metals Cr, Fe and Co too low in energy beside many of their compounds, so this crystal's energy above the hull may be too high."], "structure": {"cell": {"a": 3.949, "c": 3.868}, "sites": [["Cr", "1a", 0, 0, 0], ["Mn", "2e", 0, 0.5, 0.5], ["Fe", "1c", 0.5, 0.5, 0], ["N", "1b", 0, 0, 0.5]], "relaxed_in": "r²SCAN", "before_relaxation": {"source": "a calculated one from the Alexandria database", "space_group": "P4/mmm", "cell": {"a": 3.744, "c": 3.791}, "sites": [["Cr", "1a", 0, 0, 0], ["Mn", "2e", 0, 0.5, 0.5], ["Fe", "1c", 0.5, 0.5, 0], ["N", "1b", 0, 0, 0.5]]}}, "values": {"formation_energy_eV_per_atom": -0.209, "energy_above_hull_meV_per_atom": 136, "cohesive_energy_eV_per_atom": 4.09, "band_gap_eV": 0.0, "states_at_fermi_level_per_eV_per_atom": 0.65, "unenhanced_sommerfeld_coefficient_mJ_per_K2_per_mol_of_atoms": 1.53, "density_g_per_cm3": 6.38, "volume_Å3_per_atom": 12.06, "magnetic_order": "ferrimagnetic", "kind_of_order_is_decided_in_this_method": true, "net_moment_μB_per_formula_unit": 6.43, "dimensions_of_bonding": 3, "is_polar": false, "nearest_neighbours_Å": {"Cr–N": 1.93, "Mn–N": 1.97, "Mn–Fe": 2.76}, "neighbours": {"Cr": "2 N at 1.93 Å (180° apart), 8 Mn at 2.76 Å and 4 Fe at 2.79 Å", "Mn": "2 N at 1.97 Å (180° apart), 4 Cr at 2.76 Å, 4 Fe at 2.76 Å and 4 Mn at 2.79 Å", "Fe": "8 Mn at 2.76 Å and 4 Cr at 2.79 Å [cuboctahedron]", "N": "2 Cr at 1.93 Å and 4 Mn at 1.97 Å [NCr₂Mn₄ octahedron]"}, "shortest_distances_of_other_pairs_Å": {"Cr–Cr": 3.87, "Fe–Fe": 3.87}, "lowest_mixture_of_other_formulas": [{"formula": "CrN", "space_group": "Fm-3m", "share_of_atoms": 0.4, "formation_energy_eV_per_atom": -0.862, "structure_is_from": "the Materials Project"}, {"formula": "Mn", "share_of_atoms": 0.4}, {"formula": "Fe", "share_of_atoms": 0.2}], "energy_above_that_mixture_meV_per_atom": 136}, "notes_on_the_results": {"notes": ["The formation energy is relative to antiferromagnetic bcc Cr, antiferromagnetic δ-Mn (lower in r²SCAN than its usual form), ferromagnetic bcc Fe and N₂ molecules."]}, "run_times": {"relaxation_and_ground_state": ["The learned potential PET-OMat, first guess at the structure, which DFT may not use (5 atoms): 9 s on 4 vCPUs (AMD EPYC).", "r²SCAN single point, 22 runs: from 5 s (5 atoms, 588 k-points, light settings) to 21 s (10 atoms, 300 k-points, spin-polarised, light settings) on 4 vCPUs (AMD EPYC), summing to 3.9 min.", "r²SCAN single point, 2 runs (10 atoms, 300 k-points, spin-polarised, light settings): 7 to 23 s each on 16 vCPUs (AMD EPYC).", "r²SCAN relaxation, 4 runs (5 atoms, spin-polarised): from 11 s (588 k-points, 5 steps) to 23 s (686 k-points, 7 steps) on 4 vCPUs (AMD EPYC), summing to 66 s.", "r²SCAN relaxation (10 atoms, 384 k-points, spin-polarised, 9 steps): 19 s on 16 vCPUs (AMD EPYC).", "r²SCAN single point, 9 runs (spin-polarised, light settings): from 13 s (5 atoms, 432 k-points) to 30 s (10 atoms, 294 k-points) on 4 vCPUs (AMD EPYC), summing to 3.2 min.", "r²SCAN single point with band energies (5 atoms, 1,458 k-points, bands at 326 k-points, spin-polarised): 12 s on 16 vCPUs (AMD EPYC).", "Together these used 50 vCPU-minutes."]}}